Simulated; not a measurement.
{"film": "amorphous In–Ga oxide (In:Ga = 2:1)", "defect": "an oxygen vacancy", "method": "Plane-wave PAW DFT in VASP 6.6.1, with the potentials In_d, Ga_d_GW, Zn, O and H, at 450 eV, in a periodic amorphous cell of about 72 metal atoms, made self-consistent at the one k-point (¼, ¼, ¼). Each run begins with a rough one in PBEsol, which in a charged cell gives a BRMIX warning, as it starts from neutral atoms. Every run is a single point at a structure that r²SCAN relaxed in our DFT code, in a cell that a learned potential had quenched. A defect's structure is a minimum from a search about one site. It needn't be the lowest there, nor its charge the stable one. The cell has one defect for about 100 O, and a uniform background cancels any charge. Its O are matched to the perfect film's by the least movement, which also names any vacant site, and a distance from the defect is from the nearest of that site and its H. r²SCAN and LAK are meta-GGAs, and HSE06 is a screened hybrid. A quadrupole coupling, as NMR sees it, is C_Q = eQV_zz/h, where V_zz is the largest principal value in size of the electric field gradient at the nucleus, with the atoms at rest and no spin. η is that tensor's asymmetry, from 0 to 1, and near 1 the sign of C_Q means little. Q is 2.85783 for ²H, −25.58 for ¹⁷O, 772 for ¹¹⁵In, 107 for ⁷¹Ga and 122 for ⁶⁷Zn, in mb (Pyykkö, Mol. Phys. 116, 1328, 2018), the last good to 8%. The cores are frozen, so their polarisation is left out. The atoms described are any H, any hydroxyl's O, the nearest metal to any H on metal and, where electrons are trapped, the nearby metal or pair of metals whose spheres gain most s electrons in r²SCAN. Beside an H, those must also match the metals that hold the electrons in our DFT code. If that leaves no O or no metal, the most changed one is added, which is that within 4 Å whose 1s level the defect moves most, up or down. In, Ga and Zn count as bonded to O within 2.65, 2.35 and 2.5 Å, and to H within 2.45, 2.2 and 2.25, and H to O within 1.3.", "film's_making": "The film is modelled by 8 cubic, periodic and stoichiometric cells of 180 atoms, with no surface and no hydrogen of their own. A learned potential cooled each from a melt, at 10 K/ps from 1,900 to 700 K, at no pressure. r²SCAN relaxed the cells to zero pressure, though a cube keeps a shear stress of about 1 GPa, and aged them: it put a vacancy (neutral, and +2) or a proton at each O, or a hydride beside each metal atom, relaxed, undid that and relaxed again, and kept any form that was over 0.04 eV lower with no O–O or metal–metal bond. A wider search can still find lower ones. A sputtered or ALD film isn't made so, and its structure may differ.", "known_errors": "Against PySCF's r²SCAN with all electrons in 11 small molecules, the gradients at In, Ga and Zn were on average 10 to 12% too small with the usual potentials, and 2 to 4% with semicore ones, which free the next s and p shells. With either they were about 4% too small at O, and 3% too large at H. In four cells of amorphous InGaZnO₄, semicore potentials raised In's by 10%, Ga's by 9% and Zn's by 4%. No value here is corrected for that. In five defects' cells with the usual potentials, a cutoff of 600 eV or four k-points moved an element's in r²SCAN by under 1% on average. No larger cell was tried, and no second code has repeated a film.", "lab_check": "Against seven measured couplings of Zn, Ga and O in crystalline oxides and hydroxides, r²SCAN's median miss was 20%, which misses our bar of 15%, LAK's 20% and HSE06's 18%. r²SCAN's were 20 to 26% too small at three Ga, 43% at the one Zn, and up to 17% too large at three O. With semicore potentials, which we tried afterwards, its median miss was 18%. We found none at In or H, or in a film.", "series": "Quadrupole couplings: oxygen vacancies in amorphous In–Ga oxide (In:Ga = 2:1)", "cell": {"name": "cell 7, site 147, from a later search", "atoms_with_no_defect": "In48 Ga24 O108", "side_Å": 13.21, "film's_density_g/cm³": 6.44}, "charge": "+2", "metals_about_the_vacant_site_in_the_perfect_film": "In2Ga", "atoms_within_4_Å_of_the_defect_or_described_below,_by_their_numbers_in_this_cell,_xyz_in_Å": "the vacant site: 0.00 0.00 0.00; O 141: -0.94 -1.02 -1.11; O 156: 0.81 1.42 -0.95; Ga 54: -1.12 0.79 -1.47; In 6: 0.77 -2.11 -0.54; In 25: 1.08 1.95 1.09; Ga 48: -0.38 -1.12 2.46; O 118: 0.89 0.27 2.59; O 109: -2.20 1.65 -0.23; O 130: 0.59 -2.34 1.51; O 174: -1.94 -0.27 2.11; In 37: 2.67 0.30 -1.41; O 144: 2.80 -1.36 0.10; O 96: 1.59 -1.42 -2.37; O 170: -0.72 2.37 2.08; Ga 49: -2.43 1.45 1.58; O 178: 3.00 1.21 0.89; O 124: -0.64 1.68 -3.06; Ga 51: 0.78 2.64 -2.50; In 4: 2.96 -0.46 2.29; O 129: -2.83 0.39 -2.47; In 42: -2.72 -1.76 -2.21", "nuclei": [{"nucleus": "¹⁷O of atom 156", "is": "the most changed O within 4 Å", "neighbours_(and_how_many_O_each_metal_has)": "Ga at 1.97 Å (4 O), Ga at 2.10 Å (5 O), In at 2.12 Å (6 O), In at 2.23 Å (7 O)", "from_the_defect_Å": 1.89, "in_the_perfect_film": "Ga at 1.82 Å (4 O), In at 2.06 Å (6 O), In at 2.06 Å (6 O)", "moved_from_there_Å": 0.99, "in_the_perfect_film_in_r²SCAN": {"C_Q_MHz": 4.8, "η": 0.39}, "C_Q_MHz": {"r²SCAN": 1.67, "LAK": 1.65, "HSE06": 1.74}, "η": {"r²SCAN": 0.77, "LAK": 0.8, "HSE06": 0.7}}, {"nucleus": "⁷¹Ga of atom 51", "is": "the most changed metal within 4 Å", "neighbours": "O at 1.81, 1.86, 1.92 and 1.97 Å; nearest metal Ga at 2.85 Å", "from_the_defect_Å": 3.72, "in_the_perfect_film": "O at 1.82, 1.82, 1.84 and 1.92 Å; nearest metal In at 3.14 Å", "moved_from_there_Å": 0.24, "in_the_perfect_film_in_r²SCAN": {"C_Q_MHz": 22.5, "η": 0.59}, "C_Q_MHz": {"r²SCAN": -25.7, "LAK": -25.9, "HSE06": -26.8}, "η": {"r²SCAN": 0.79, "LAK": 0.79, "HSE06": 0.79}}], "other_atoms_within_4_Å": {"columns": "the atom (and its neighbours), its distance from the defect in Å, C_Q in MHz in the perfect film in r²SCAN, the same here in r²SCAN, LAK and HSE06, and η here in r²SCAN", "rows": ["O 141 (In2Ga, was In3Ga) 1.78 1.95 4.83 4.48 5.07 0.32", "Ga 54 (5 O) 2.01 14.7 16.9 17.1 17.6 0.38", "In 6 (5 O, was 6 O) 2.31 268 196 193 205 0.94", "In 25 (6 O) 2.48 -182 -232 -231 -245 0.82", "Ga 48 (4 O) 2.73 29.4 26.5 26.4 27.3 0.76", "O 118 (In3Ga) 2.75 3.64 2.61 2.47 2.74 0.96", "O 109 (InGa2) 2.76 -3.58 -3.99 -3.81 -4.14 0.71", "O 130 (In2Ga) 2.85 4.69 5.08 4.75 5.29 0.12", "O 174 (InGa2) 2.88 5.00 4.67 4.27 4.92 0.85", "In 37 (7 O, was 6 O) 3.04 238 -213 -212 -225 0.27", "O 144 (In3Ga) 3.11 3.18 2.47 2.39 2.54 0.85", "O 96 (In4) 3.19 -2.47 -2.25 -2.10 -2.41 0.84", "O 170 (In3Ga) 3.24 2.17 1.64 1.50 1.74 0.78", "Ga 49 (5 O, was 4 O) 3.25 21.9 -21.5 -21.6 -22.2 0.98", "O 178 (In4, was In3) 3.35 4.38 3.11 2.93 3.25 0.47", "O 124 (InGa2) 3.55 4.82 4.34 4.05 4.56 0.56", "In 4 (6 O) 3.77 303 280 278 294 0.23", "O 129 (In3Ga) 3.78 -2.72 -2.65 -2.48 -2.78 0.35", "In 42 (6 O, was 5 O) 3.92 172 -177 -175 -186 0.71"]}, "run_times": ["r²SCAN ground state, with core levels and field gradients, in VASP, 2 runs (179 to 180 atoms): 581 to 745 s each on 16 vCPUs (AMD EPYC).", "LAK ground state, with core levels and field gradients, in VASP (179 atoms): 785 s on 16 vCPUs (AMD EPYC).", "HSE06 ground state, with core levels and field gradients, in VASP (179 atoms): 3,509 s on 16 vCPUs (AMD EPYC)."]}